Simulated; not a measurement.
{"formula": "TiNbO4", "space_group": "Cmmm", "property": "plasma frequency and Fermi velocity", "method": {"name": "r²SCAN+U (U = 1.4 eV on Ti)", "program": "The DFT code and BoltzTraP2 26.3.1", "known_error": "In our tests on 28 metals, its plasma frequencies missed the measured ones by 13% in the median and were mostly too high, most of all in the magnets Fe and FeSn, at 1.7 and 2.6 times the measured."}, "notes": ["BoltzTraP2 interpolated the bands from 456 irreducible k-points. The sums over the Fermi surface are at 300 K, without spin–orbit coupling. The plasma frequency is Drude's, unscreened. All electrons are taken to have one mean free path λ, which isn't calculated. Correlations that make electrons heavier are left out.", "These figures depend on the U, and this method can leave a real Mott insulator metallic.", "These are the figures of the magnetic order that is given, and can change much with that order.", "The remaining notes are on the crystal's structure and ground state.", "r²SCAN+U can choose the wrong magnetic order, or give one to a crystal that really has none.", "A U can give moments to a compound with one d electron that really has none, as it does the metal SrVO₃, and VO₂, whose ions really pair."], "caution": "The crystal's structure or ground state is in some doubt; see the notes after the results.", "values": {"plasma_frequency_eV": 2.51, "rms_fermi_velocity_1e5_m_per_s": 3.31, "resistivity_times_mean_free_path_1e-16_ohm_m2": 26.9, "lowest_plasma_frequency_eV": 2.12, "highest_plasma_frequency_eV": 3.13, "resistivity_times_mean_free_path_along_best_axis_1e-16_ohm_m2": 17.5, "resistivity_times_mean_free_path_along_worst_axis_1e-16_ohm_m2": 38.4, "spin_polarisation_of_current_percent": 92}, "structure": {"cell": {"a": 6.586, "b": 6.742, "c": 3.044}, "sites": [["Ti", "2a", 0, 0, 0], ["Nb", "2c", 0.5, 0, 0.5], ["O", "4h", 0.1956, 0, 0.5], ["O", "4i", 0, 0.3031, 0]], "relaxed_in": "r²SCAN+U (U = 1.4 eV on Ti)", "starting_structure": "a calculated one from the Materials Project"}, "ground_state": {"method": "r²SCAN+U", "program": "dft", "energy_above_hull_meV_per_atom": 22, "magnetic_order": "ferromagnetic"}, "notes_on_the_results": {"notes": ["The plasma frequency is 3.13 eV along c, 2.16 along b and 2.12 along a, with a root mean square of 2.51.", "The resistivity times λ is 17.5 × 10⁻¹⁶ Ω m² along c, 35.0 along b and 38.4 along a, with a harmonic mean of 26.9.", "The mean plasma frequency is 2.46 eV for the majority spin and 0.49 eV for the minority spin, which add in squares. In these sums the two spins have 0.22 and 0.03 states per eV and atom, with root-mean-square velocities of 3.48 and 1.80 × 10⁵ m/s. With one relaxation time, the current's spin polarisation is 92%, in favour of the majority spin.", "The remaining notes are on the crystal's structure and ground state.", "The crystal lies 22 meV per atom above another structure of this formula, one from Alexandria in space group C2/m.", "The crystal comes out as a metal with its U, which suits insulators: a U favours moments, and an order of charges or orbitals that would open a gap can be missed."]}, "run_times": {"this_property": ["r²SCAN+U single point with band energies, 3 runs (6 atoms, 1,296 k-points, spin-polarised): from 9 s (bands at 186 k-points) to 12 s (bands at 456 k-points) on 16 vCPUs (AMD EPYC), summing to 31 s.", "BoltzTraP2, band interpolation and Boltzmann transport, 2 runs (6 atoms, 5 bands): 5 s (186 irreducible k-points) and 5 s (456 irreducible k-points) on 4 vCPUs (AMD EPYC).", "Together these used 8.9 vCPU-minutes."]}}